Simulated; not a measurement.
{"formula": "Ni12As5", "space_group": "I4/m", "property": "electric field gradients and quadrupole couplings", "method": {"name": "r²SCAN", "program": "our DFT code", "known_error": "In our tests on 74 crystals, 83 quadrupole couplings of various elements lay typically 10% from the measured ones, and within 25% four times in five, though small ones can be far off."}, "notes": ["The gradients are for atoms at rest. Vzz is the tensor's principal value of largest size. A coupling is the size of eQVzz/h, for the isotope's tabulated quadrupole moment Q (Stone, IAEA, INDC(NDS)-0833, 2021). A site's number counts its element's sites in the structure's order."], "caution": "Some of these results are doubtful; see the notes after them.", "structure": {"cell": {"a": 8.823, "c": 5.214}, "sites": [["Ni", "8h", 0.0653, 0.354, 0], ["Ni", "16i", 0.1177, 0.8147, 0.2468], ["As", "2a", 0, 0, 0], ["As", "8h", 0.1928, 0.5841, 0]], "relaxed_in": "r²SCAN", "starting_structure": "a guess, made by putting other elements into another crystal's structure, and relaxing or resizing it with learned potentials"}, "values": {"sites": {"Ni1": {"Vzz_1e21_V_per_m2": 0.4, "asymmetry": 0.1, "isotope": "61Ni", "quadrupole_coupling_size_MHz": 1.55, "highest_NQR_line_MHz": 0.778}, "Ni2": {"Vzz_1e21_V_per_m2": -1.39, "asymmetry": 0.63, "isotope": "61Ni", "quadrupole_coupling_size_MHz": 5.43, "highest_NQR_line_MHz": 2.89}, "As1": {"Vzz_1e21_V_per_m2": -6.05, "asymmetry": 0.0, "Vzz_axis": "along c", "isotope": "75As", "quadrupole_coupling_size_MHz": 45.5, "highest_NQR_line_MHz": 22.7}, "As2": {"Vzz_1e21_V_per_m2": -9.48, "asymmetry": 0.3, "Vzz_axis": "at right angles to c", "isotope": "75As", "quadrupole_coupling_size_MHz": 71.3, "highest_NQR_line_MHz": 36.2}}}, "ground_state": {"method": "r²SCAN", "program": "our DFT code", "energy_above_hull_meV_per_atom": 0, "magnetic_order": "none"}, "notes_on_the_results": {"notes": ["By Löwdin's projections, As1's p orbital along the axis of Vzz holds 1.36 electrons, and the two across it 1.29 each on average; As2's p orbital along the axis of Vzz holds 1.35 electrons, and the two across it 1.28 each on average. These counts move charge from anions to cations, so they compare only between sites with like neighbours, and to about 0.03 electron. In our tests an imbalance of under 0.2 electron followed the gradient poorly.", "The gradient at Ni1 and Ni2 is less sure than the known error says. In our repeats of gradients over 0.3 × 10²¹ V/m² that passed our other checks, our DFT code's and VASP's sizes differed by over a quarter at 17 of 48 sites of Ni and 12 of 44 of Ir, against 4% of all others.", "At Ni1 and Ni2, a coarser mesh of k-points may change the gradient by up to a quarter, or by 0.04 × 10²¹ V/m² where it is small.", "The remaining notes are on the crystal's structure and ground state.", "Learned potentials relaxed some other structures of this formula and put them higher, and DFT didn't calculate them, so one may still be lower."]}, "run_times": {"this_property": ["Our DFT code, r²SCAN single point with electric field gradients, 2 runs (17 atoms): 11 s (500 k-points) and 46 s (1,215 k-points) on 16 vCPUs.", "Our DFT code, r²SCAN single point (17 atoms, 500 k-points): 14 s on 16 vCPUs (AMD EPYC).", "Together these used 19 vCPU-minutes."]}}